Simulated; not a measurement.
{"series": "CH2CH* → C2H2* + H* on RhAl(110)", "what_changes": "the layer that covers the face", "about": "These values are gathered from the members' own records, and the series may have further members that aren't given here. A pair of members is compared in the methods that have both. The methods disagree on it if two put it in opposite orders, each by more than any stated margin, and it's otherwise too close to tell if one is within that margin. Signs are counted likewise. A percentage is null where the mean size is within the margin. Agreement between methods doesn't show that they're right.", "quantities": [{"quantity": "the top above the reactants, in eV", "methods_and_checks": ["Plane-wave PAW DFT. rev-vdW-DF2 made the structures and vibrations, from starts that learned potentials proposed, and r²SCAN+rVV10, optB88-vdW and RPBE are single points on those structures. optB88-vdW is close kin to rev-vdW-DF2, so their agreement shows little. RPBE has no dispersion, so it binds large fragments too weakly, to the slab and to each other. A star marks what is adsorbed. Energies are electronic, with no zero-point energy unless they say so. PET-MAD ran with D3 dispersion. A covered cell keeps its whole layer, and no barrier to getting through that is counted. Against 15 barriers of small molecules on Ru, Rh, Ir and NiAl, derived from measurements (three are those of functionals that match molecular beams, one of them RPBE), the mean absolute error was 0.41 eV (46% of the mean size) in rev-vdW-DF2, 0.50 (55%) in r²SCAN+rVV10, 0.35 (39%) in optB88-vdW and 0.16 (18%) in RPBE. On average rev-vdW-DF2 put the 7 from the gas 0.56 eV (77%) too low, the 5 splittings on the surface 0.29 eV (31%) too low and the 3 recombinations 0.28 eV (22%) too high. In rev-vdW-DF2, 29 differences between them of over 0.2 eV (0.87 on average) were 58% off, and 86% had the right sign. So rev-vdW-DF2 missed our pass mark (0.2 eV and 25%, with differences under 50% off and 85% right in sign). RPBE met it. Trends between faces are barely tested. No measured case had a halogen, a precursor or a large ligand, or was on Mo or a silicide. That check is of clean faces. Among spectators only two values were checked, water's binding among O on Ru and CO's barrier to burning among O on Rh (with 0.44 of a layer, against the measured 0.5), and the mean absolute error was 0.18 eV (20% of the mean size) in rev-vdW-DF2, 0.33 (37%) in r²SCAN+rVV10, 0.18 (21%) in optB88-vdW and 0.27 (30%) in RPBE. These are too few for a pass."], "members": [{"member": "none", "rev-vdW-DF2": 0.69, "r²SCAN+rVV10": 0.7, "optB88-vdW": 0.71, "RPBE": 0.8}, {"member": "Al*, 16 in the cell, or 15.8 a nm²", "note": "Its own record lists doubts.", "rev-vdW-DF2": 0.94, "r²SCAN+rVV10": 0.9, "optB88-vdW": 0.96, "RPBE": 1.11}], "agreement": {"margin": 0.05, "all methods but RPBE": {"on_each_member's_sign": {"agree": 2, "disagree": 0}, "on_each_pair's_order": {"agree": 1, "disagree": 0}}, "all methods": {"on_each_member's_sign": {"agree": 2, "disagree": 0}, "on_each_pair's_order": {"agree": 1, "disagree": 0}}, "r²SCAN+rVV10 against rev-vdW-DF2": {"on_each_member's_sign": {"agree": 2, "disagree": 0}, "on_each_pair's_order": {"agree": 1, "disagree": 0}, "mean_difference": -0.015, "mean_absolute_difference_as_percent_of_the_mean_size": 3.1, "mean_absolute_difference_in_changes_between_members_as_percent_of_their_mean_size": 20.0}, "optB88-vdW against rev-vdW-DF2": {"on_each_member's_sign": {"agree": 2, "disagree": 0}, "on_each_pair's_order": {"agree": 1, "disagree": 0}, "mean_difference": 0.02, "mean_absolute_difference_as_percent_of_the_mean_size": 2.5, "mean_absolute_difference_in_changes_between_members_as_percent_of_their_mean_size": 0.0}, "RPBE against rev-vdW-DF2": {"on_each_member's_sign": {"agree": 2, "disagree": 0}, "on_each_pair's_order": {"agree": 1, "disagree": 0}, "mean_difference": 0.14, "mean_absolute_difference_as_percent_of_the_mean_size": 17.2, "mean_absolute_difference_in_changes_between_members_as_percent_of_their_mean_size": 24.0}}}]}